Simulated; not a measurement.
{"step": "CH3CH2CH2* → CH3CH2CH* + H*", "face": "tetragonal MoSi₂(110)", "about": "Part of a network of reactions for the thermal atomic layer deposition of MoSi2 on itself. The slab was cut from the crystal at rev-vdW-DF2's lattice (a = 3.215, c = 7.867 Å), and is 6.8 Å thick, with its lowest 50% of atoms held and Mo and Si outermost. In rev-vdW-DF2 its surface energy is 8% above that of the lowest face that was tried, (112), at chemical potentials midway between those of the film's equilibria with its two neighbouring solids. In rev-vdW-DF2's tests of this slab with Cl, CO and an adatom, a finer k-mesh than the energies' moved an energy of adsorption by up to 0.005 eV (0.2%), a wider cell (where the site was the same) by 0.007 eV (0.3%), and more held layers by 0.04 eV (2.1%), where the percentages are of those energies' mean size. The film is taken to be this form of the crystal, though it may grow in another, or be amorphous.", "method": "Plane-wave PAW DFT in our DFT code. rev-vdW-DF2 made the structures and vibrations, from starts that learned potentials proposed, and r²SCAN+rVV10, optB88-vdW and RPBE are single points on those structures. optB88-vdW is close kin to rev-vdW-DF2, so their agreement shows little, and RPBE has no dispersion, so it binds large fragments too weakly. A star marks what is adsorbed. Each fragment is alone in its cell on a clean face, where a film that grows is crowded and rough. Energies are electronic, with no zero-point energy unless they say so. The slab is Mo28Si56, with its lowest 42 atoms held, in a cell of 1.25 nm² by 25 Å, with a dipole correction. Its k-mesh is 2×2 shifted for structures and 3×3 for energies, which are extrapolated from a Gaussian smearing of 0.2 eV. Each energy had a search for lower electronic states. rev-vdW-DF2's also tested for a magnet, and the other methods have spin only where it found one. Wavenumbers are with the slab held still, so by the reduced mass the stretch of a bond to one of its atoms is too low, by up to about half where that atom is much the lighter. Reactants and products are each at their lowest found, and apart, from runs that aren't among those timed here. Atoms count as bonded within 1.22 times the sum of their covalent radii plus 0.1 Å, and hollows of different stacking aren't told apart.", "search": "The learned potential PET-MAD began 18 scans and 40 guesses with the bonds half made, and refined the lowest, which it also tried at 24 other places. Another learned potential climbed from 32 copies of the lowest tops. DFT tried 3 of the lowest paths, and a lower one may exist. Moves between sites and conformers are taken to be faster than the step. One calculator jumped between all these structures, which is the likely cause of any warning on its trajectory's energy.", "known_errors": ["Against 15 barriers of small molecules on Ru, Rh, Ir and NiAl, derived from measurements (three are those of functionals that match molecular beams, one of them RPBE), the mean absolute error was 0.41 eV (46% of the mean size) in rev-vdW-DF2, 0.50 (55%) in r²SCAN+rVV10, 0.35 (39%) in optB88-vdW and 0.16 (18%) in RPBE. On average rev-vdW-DF2 put the 7 from the gas 0.56 eV (77%) too low, the 5 splittings on the surface 0.29 eV (31%) too low and the 3 recombinations 0.28 eV (22%) too high. In rev-vdW-DF2, 29 differences between them of over 0.2 eV (0.87 on average) were 58% off, and 86% had the right sign. So rev-vdW-DF2 missed our pass mark (0.2 eV and 25%, with differences under 50% off and 85% right in sign). RPBE met it. Trends between faces are barely tested. No measured case had a halogen, a precursor or a large ligand, or was on Mo or a silicide.", "A random 162 steps were searched again on PET-MAD alone, about three times as hard and from another seed. In rev-vdW-DF2 its top was over 0.1 eV lower (about 14% of a typical barrier) in 24, and that much higher in 11. Only 10 of the lower ones were converged saddles that lead to the products, and those were at most 0.5 eV lower.", "As a test of the program alone, VASP made r²SCAN+rVV10 single points on the same structures for 1099 steps of smaller fragments without spin. Its barriers differed from our DFT code's by a mean 0.004 eV (0.6% of their mean size), and by at most 0.03."], "outcome": "The top is a saddle that was converged on DFT's forces, with a negative curvature along its mode. DFT relaxations from its two sides gave the structures before and after it. Those could stop at 0.05 eV/Å, so either may be a shelf and no true minimum.", "top_above_the_reactants_eV": {"rev-vdW-DF2": 0.59, "r²SCAN+rVV10": 0.66, "optB88-vdW": 0.69, "RPBE": 0.78, "range": "0.19 eV, 28% of their mean size (0.10 eV without RPBE)"}, "reaction_energy_eV": {"rev-vdW-DF2": -0.08, "r²SCAN+rVV10": -0.11, "optB88-vdW": 0.05, "RPBE": 0.18, "range": "0.29 eV, 276% of their mean size (0.16 eV without RPBE)", "signs": "differ"}, "rates": {"about": "By transition-state theory, at kT/h over the highest in free energy of the top and the two sides, with no tunnelling, diffusion or count of equivalent paths. Where two fragments meet, a constant is per site, and is to be multiplied by both coverages. The adsorbate's atoms vibrate harmonically on a rigid slab, with imaginary modes and those under 50 cm⁻¹ raised to that, which understates the entropy of what is loosely bound.", "°C": [200, 300, 400], "forward": {"rev-vdW-DF2_zero_point_change_to_the_top_eV": -0.17, "rev-vdW-DF2_prefactor_over_the_top_at_300_°C_per_s": "8.0e+12", "log10_rate_constant_per_s": {"rev-vdW-DF2": [8.4, 9.2, 9.9], "r²SCAN+rVV10": [7.6, 8.6, 9.3], "optB88-vdW": [7.3, 8.3, 9.1], "RPBE": [6.3, 7.5, 8.4], "range": [2.1, 1.7, 1.5], "range_without_RPBE": [1.1, 0.9, 0.8]}}, "backward": {"rev-vdW-DF2_zero_point_change_to_the_top_eV": 0.03, "rev-vdW-DF2_prefactor_over_the_top_at_300_°C_per_s": "7.2e+12", "log10_rate_constant_per_s": {"rev-vdW-DF2": [5.4, 6.8, 7.7], "r²SCAN+rVV10": [4.4, 5.9, 6.9], "optB88-vdW": [5.7, 7.0, 7.9], "RPBE": [6.1, 7.3, 8.1], "range": [1.7, 1.4, 1.2], "range_without_RPBE": [1.3, 1.1, 1.0]}}}, "in_rev-vdW-DF2": {"apart": {"CH3CH2CH2*": "C to 1 Si; H to 1 Mo", "CH3CH2CH*": "C to 1 Mo and 2 Si; H to 1 Mo", "H*": "H to 1 Mo"}, "along_the_path": {"before": {"eV_against_the_top_on_the_structures_mesh": -0.55, "parting_C1–H3_Å": 1.16, "bonded": "C to 1 Mo and 1 Si; H to 1 Mo (×2)"}, "top": {"eV_against_the_top_on_the_structures_mesh": 0.0, "parting_C1–H3_Å": 1.75, "bonded": "C to 1 Mo and 1 Si; H to 1 Mo"}, "after": {"eV_against_the_top_on_the_structures_mesh": -0.15, "parting_C1–H3_Å": 2.43, "bonded": "C to 1 Mo and 1 Si; H to 1 Mo"}}, "at_the_top": {"bonds_to_the_slab_Å": {"C1–Si(s)": [1.89], "C1–Mo(s)": [2.43], "H3–Mo(s)": [1.76]}, "own_bonds_Å": {"C1–C4": 1.53, "C4–C7": 1.53}, "bader_charge_e": -0.98, "bader_charges_e": {"C1": -0.83, "C4": 0.06, "C7": 0.03}, "work_function_eV": {"clean": 4.45, "with_it": 4.15}, "d_band_centre_of_the_bonded_atoms_when_clean_eV": -0.11, "largest_move_of_a_slab_atom_Å": 0.23, "wavenumbers_cm-1": "750i 88 110 150 207 286 339 419 482 550 726 857 875 983 1024 1054 1185 1244 1282 1312 1368 1419 1422 1729 2664 2904 2931 2950 2962 3018", "structure_Å": "C1 0.00 0.00 1.77; H2 -0.74 0.64 2.27; H3 1.26 1.22 1.71; C4 0.76 -0.86 2.79; H5 1.82 -0.96 2.51; H6 0.76 -0.33 3.76; C7 0.17 -2.25 2.98; H8 0.64 -2.79 3.83; H9 -0.92 -2.24 3.13; H10 0.38 -2.91 2.09; Si(s) -0.77 -0.74 0.21; Mo(s) 1.00 1.30 -0.02"}}, "run_times": ["a search for a fragment's poses with the learned potential PET-MAD (94 atoms): 351 s on 16 vCPUs (Intel Xeon).", "a search for a step's saddles with the learned potential PET-MAD (94 atoms): 1,027 s on 16 vCPUs (Intel Xeon).", "rev-vdW-DF2 search for a saddle and its ends in our DFT code, with the learned potential PET-MAD choosing the steps (94 atoms): 870 s on 16 vCPUs (AMD EPYC).", "rev-vdW-DF2 relaxation of a slab in our DFT code (84 atoms): 23 s on 16 vCPUs (AMD EPYC).", "rev-vdW-DF2 single point on a slab in our DFT code, with a search for lower electronic states, 3 runs (84 to 94 atoms): 23 to 391 s each on 16 vCPUs (AMD EPYC, Intel Xeon).", "r²SCAN+rVV10 single point on a slab in our DFT code, with a search for lower electronic states, 2 runs (84 to 94 atoms): 89 to 118 s each on 16 vCPUs (AMD EPYC).", "optB88-vdW single point on a slab in our DFT code, with a search for lower electronic states, 2 runs (84 to 94 atoms): 34 to 196 s each on 16 vCPUs (AMD EPYC, Intel Xeon).", "RPBE single point on a slab in our DFT code, with a search for lower electronic states, 2 runs (84 to 94 atoms): 37 to 105 s each on 16 vCPUs (AMD EPYC, Intel Xeon).", "searches for saddles and their ends with a learned potential, and not DFT (94 atoms): 21 s on one shared H100.", "rev-vdW-DF2 force constants of an adsorbate by finite differences in our DFT code, 2 runs (94 atoms): 460 to 465 s each on 16 vCPUs (AMD EPYC)."]}